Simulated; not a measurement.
{"formula": "Mg2TiO4", "space_group": "P4_122", "property": "quasiparticle band gap", "method": {"name": "G₀W₀ from r²SCAN with the DFT code's correction for the incomplete basis, without phonons or spin–orbit coupling", "program": "The DFT code, with the basis correction from", "known_error": "In our tests on 28 compounds of Ti, V or Cr, G₀W₀ from r²SCAN with the basis correction and the self-energy's diagonal alone missed 9 measured band gaps by 0.3 eV on average (by 6% in the median) and by 0.9 at worst, and was too wide in 7 and too narrow in 2. It lay from 0.27 eV below to 2.61 eV above the 19 measured optical gaps, which excitons can lower, and differed from them by 32% in the median. Spin–orbit coupling was included in 24 of those tests."}, "notes": ["Excitons absorb light below this gap: by some tens of meV in a covalent semiconductor, by up to several tenths of an eV in an oxide, and by 1 to 4 eV where molecular ions or separate groups, such as NO₂⁻ or VO₄³⁻, hold them."], "caution": "Some of these results are doubtful; see the notes after them.", "values": {"band_gap_eV": 5.88, "gap_type": "direct, or nearly so", "valence_top_at": "Γ", "conduction_bottom_at": "Γ", "least_direct_gap_eV": 5.88, "numerical_error_eV": 0.25, "quasiparticle_weight_at_valence_top": 0.76, "quasiparticle_weight_at_conduction_bottom": 0.75, "gap_between_the_same_states_in_r²SCAN_eV": 3.97, "gap_between_the_same_states_with_bare_exchange_eV": 16.4}, "structure": {"cell": {"a": 5.978, "c": 8.395}, "sites": [["Mg", "4a", 0, 0.2484, 0], ["Mg", "4c", 0.2521, 0.2521, 0.375], ["Ti", "4b", 0.5, 0.2365, 0], ["O", "8d", 0.0265, 0.2627, 0.7523], ["O", "8d", 0.2607, 0.4831, 0.9834]], "relaxed_in": "r²SCAN", "starting_structure": "a calculated one from the Materials Cloud three-dimensional crystals database, as copied in the data set Massive Atomic Diversity"}, "ground_state": {"method": "r²SCAN", "program": "dft", "energy_above_hull_meV_per_atom": 5, "band_gap_eV": 3.97, "magnetic_order": "none"}, "notes_on_the_results": {"notes": ["Other k-points, in another valley or along a flat band, lie so near an edge in energy that whether the gap is direct is too close to tell.", "On 27 k-points, with the screening and the empty bands cut off at 100 eV, G₀W₀'s gap is an unconverged 5.95 eV between the final edge states. Extrapolating the mesh, from 8 and 27 points, changes that by −0.01 eV. The DFT code's own correction for the incomplete basis, taken from two further runs on that finer mesh, one without it and one with it and with the program's own choice of bands and screening cutoff, changes it by −0.06 eV. The numerical error is about ±0.25 eV, mostly from the basis. The basis's share of that error isn't measured for this crystal, but is taken as 40% of the correction, and at least 0.25 eV.", "The compact d levels of Ti converge very slowly with the basis in GW, so where they form a band edge, the gap rests on the DFT code's correction for that basis, and may be off by a few tenths of an eV. Its accuracy isn't established for Ti, where the error may be larger.", "As is usual, this G₀W₀ takes only the self-energy's diagonal, and linearises the quasiparticle equation. The weights Z are from the runs without the basis correction.", "The DFT code gives the quasiparticle levels and their correction for the basis, and our own scripts extrapolate them in k-points and interpolate them onto a denser mesh of k-points."]}, "run_times": {"this_property": ["G₀W₀@r²SCAN quasiparticle energies with their ground state (28 atoms, 8 k-points, 793 bands, 100 eV screening cutoff): 8.5 min on 4 vCPUs (Intel Xeon).", "G₀W₀@r²SCAN quasiparticle energies with their ground state (28 atoms, 3×3×3 k-mesh, 793 bands, 100 eV screening cutoff): 7.3 min on 16 vCPUs (AMD EPYC).", "r²SCAN single point with band energies (28 atoms, 36 k-points, bands at 6 k-points): 32 s on 4 vCPUs (Intel Xeon).", "G₀W₀@r²SCAN quasiparticle energies without the basis correction, with their ground state (28 atoms, 3×3×3 k-mesh, 793 bands, 100 eV screening cutoff): 11 min on 4 vCPUs (Intel Xeon).", "G₀W₀@r²SCAN quasiparticle energies with the basis correction, with their ground state (28 atoms, 3×3×3 k-mesh, 554 bands, 100 eV screening cutoff): 9.2 min on 4 vCPUs (Intel Xeon).", "Together these used 3.9 vCPU-hours."]}}